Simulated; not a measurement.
{"formula": "SrAu6Ge3", "space_group": "R3", "property": "Mössbauer parameters", "of": {"nucleus": "197Au"}, "method": {"name": "r²SCAN", "program": "dft", "known_error": "Those of linear gold(I) were 11 to 38% too small, and those of square-planar gold(III) up to 1.9 mm/s off, most of all where the measured one is near zero."}, "notes": ["Spin–orbit coupling is left out, which can move the gradients at and beside Au. In our tests it moved some heavy elements' by next to nothing, and Bi's in Bi₂Se₃ by over half.", "Where the asymmetry is near 1, the signs and Vzz's axis say little.", "The line was fitted to shifts from −1.47 to +2.45 mm/s, so one outside that range may be further off."], "values": {"sites": {"Au1": {"isomer_shift_mm_per_s": null, "quadrupole_splitting_mm_per_s": 1.9, "Vzz_1e21_V_per_m2": 15.9, "asymmetry": 0.9, "Vzz_axis": "at 71° to its shortest bond (to Ge)"}, "Au2": {"isomer_shift_mm_per_s": null, "quadrupole_splitting_mm_per_s": 2.99, "Vzz_1e21_V_per_m2": 25.8, "asymmetry": 0.76, "Vzz_axis": "at 81° to its shortest bond (to Ge)"}}}, "structure": {"cell": {"a": 6.769, "c": 16.288}, "sites": [["Sr", "3a", 0, 0, 0], ["Au", "9b", 0.0107, 0.2592, 0.1731], ["Au", "9b", 0.1507, 0.3868, 0.3528], ["Ge", "3a", 0, 0, 0.2959], ["Ge", "3a", 0, 0, 0.5456], ["Ge", "3a", 0, 0, 0.8096]], "relaxed_in": "r²SCAN", "starting_structure": "a calculated one from the Alexandria database"}, "ground_state": {"method": "r²SCAN", "program": "dft", "energy_above_hull_meV_per_atom": 100, "magnetic_order": "none"}, "notes_on_the_results": {"notes": ["The parameters are for atoms at rest. Velocities are for the γ ray of 77.3 keV. The splitting has the sign of eQVzz, for the ground level's tabulated quadrupole moment Q of +547 mb (Stone, IAEA, INDC(NDS)-0833, 2021). A site's number counts its element's sites in the structure's order.", "At Au1 the isomer shift comes out as +2.49 mm/s.", "At Au2 the isomer shift comes out as +3.15 mm/s.", "By Löwdin's projections in the DFT code, Au1's d orbitals hold 9.64 electrons, and dxy + dx²−y² − (dxz + dyz)/2 − dz² is −0.05, with z along the axis of Vzz; Au2's d orbitals hold 9.63 electrons, and dxy + dx²−y² − (dxz + dyz)/2 − dz² is −0.08, with z along the axis of Vzz. These counts move charge from anions to cations, so they compare only between sites with like neighbours, and to about 0.03 electron. A positive imbalance makes Vzz more positive, but uneven p orbitals, which aren't counted, often outweigh it.", "The isomer shift is against a source in Pt, from the density at the nucleus by a straight line that is fitted to the measured shifts of 12 sites. It misses those by nearly a fifth of their range, so the shift isn't given as a value."]}, "run_times": {"this_property": ["r²SCAN single point with electric field gradients (10 atoms, 12×12×12 k-mesh): 55 s on 16 vCPUs (Intel Xeon).", "r²SCAN single point with electric field gradients on a coarser k-mesh as a check (10 atoms, 10×10×10 k-mesh): 2.5 min on 4 vCPUs (Intel Xeon).", "r²SCAN single point (10 atoms, 432 k-points): 25 s on 16 vCPUs (Intel Xeon).", "Together these used 31 vCPU-minutes."]}}